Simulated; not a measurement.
{"formula": "NaOsCl5", "space_group": "C2/c", "property": "orbital make-up of the electronic states", "method": {"name": "r²SCAN+rVV10, with Löwdin's projections of the states", "program": "our DFT code", "known_error": "In our tests on 61 crystals, our DFT code and VASP agreed within 0.05 eV on a centre and 1 point on a share nine times in ten, but another choice of orbitals often changes a share by 10 to 60% of itself, and typically moves a centre by 0.1 eV, or by 0.3 for an early metal's d and 0.7 for a metal's p."}, "notes": ["Our DFT code projects the states on free atoms' orbitals, made orthogonal by Löwdin's method, and our own script averages over energy, so counts and shares are approximate.", "A shell's centre is the mean energy of the middle 80% of its filled states, over all its element's atoms, and its marks are the means around their 10% and 90% points. Its count includes its share of the bonds, so a formally empty shell has one too.", "Energies are from the valence-band top, and states are counted down to −12 eV, or −17 for Cl 3p. A shell may have gaps between its marks, so its centre is a mean and needn't be a level. Weight in a distant band can pull a mark far out, and the centre too.", "The shares of the highest filled and the lowest empty state are means over any states that are degenerate with them. Those within 0.3 eV can differ, since a flatter band nearby can outweigh that state.", "The rest of the states lies in shells that aren't named, such as most elements' outer s, or in no orbital, as between the atoms. Most metals' empty p shells aren't projected on, so their neighbours' counts and shares take in part of that weight.", "These states are calculated without spin–orbit coupling, which would split Os 5d.", "The remaining notes are on the crystal's structure and ground state.", "Without a U, the gap in r²SCAN+rVV10 of a compound with moments on an open d shell can be several times too narrow.", "The magnetic orders were compared without spin–orbit coupling, which is strong on Os, and can change which is lowest.", "r²SCAN+rVV10 can choose the wrong magnetic order, or give one to a crystal that really has none."], "caution": "The crystal's structure or ground state is in some doubt; see the notes after the results.", "values": {"filled_shells": {"Os 5d": {"electrons_per_atom": 6.1, "centre_eV": -3.24, "lower_mark_eV": -5.7, "upper_mark_eV": -0.3}, "Cl 3p": {"electrons_per_atom": 5.4, "centre_eV": -3.02, "lower_mark_eV": -5.5, "upper_mark_eV": -1.2}}, "shares_within_0.3_eV_of_the_valence_band_top_percent": {"Os 5d": 58, "Cl 3p": 39, "the rest": 3}, "shares_within_0.3_eV_of_the_conduction_band_bottom_percent": {"Os 5d": 66, "Cl 3p": 32, "the rest": 2}, "shares_of_the_highest_filled_state_percent": {"Os 5d": 61, "Cl 3p": 36, "the rest": 3}, "shares_of_the_lowest_empty_state_percent": {"Os 5d": 66, "Cl 3p": 32, "the rest": 2}}, "structure": {"cell": {"a": 10.716, "b": 7.704, "c": 8.777, "beta": 110.66}, "sites": [["Na", "4e", 0, 0.5262, 0.25], ["Os", "4a", 0, 0, 0], ["Cl", "4e", 0, 0.8889, 0.25], ["Cl", "8f", 0.0814, 0.2798, 0.4797], ["Cl", "8f", 0.2127, 0.0985, 0.126]], "relaxed_in": "r²SCAN+rVV10", "starting_structure": "a calculated one from the Alexandria database"}, "ground_state": {"method": "r²SCAN+rVV10", "program": "our DFT code", "energy_above_hull_meV_per_atom": 80, "magnetic_order": "antiferromagnetic"}, "notes_on_the_results": {"notes": ["The remaining notes are on the crystal's structure and ground state.", "The crystal's relaxation moved far from the starting structure.", "The crystal's strongest bonds, judged by their lengths, formed layers before its relaxation, and now form a three-dimensional network.", "By the formula's charges, its Os has four 5d electrons, and in an octahedron spin–orbit coupling usually leaves such an ion with no moment (J = 0). So the real crystal may well have no moments on Os, and no order of them. In our tests K₂OsBr₆ and Ba₂YIrO₆ kept their moments even with the coupling, though both are really non-magnetic (Warzanowski et al., doi:10.1103/PhysRevB.108.125120, 2023; and Hammerath et al., arXiv:1707.06027, 2017)."]}, "run_times": {"this_property": ["Our DFT code, r²SCAN+rVV10 single point with density of states (28 atoms, 48 k-points, 336-point k-mesh for the density of states, spin-polarised): 97 s on 16 vCPUs (Intel Xeon)."]}}